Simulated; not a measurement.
{"fragment": "CF3C(O)2CHC(O)O", "formula": "C4HO4F3", "face": "Cu(111)", "about": "Part of a network of reactions for the thermal atomic layer deposition of Cu on itself. The slab was cut from the crystal at rev-vdW-DF2's lattice (a = 3.608 Å), and is 6.2 Å thick, with its lowest 50% of atoms held. In rev-vdW-DF2's tests of this slab with Cl, CO and an adatom, a finer k-mesh than the energies' moved an energy of adsorption by up to 0.02 eV (1.4%), a wider cell (where the site was the same) by 0.03 eV (2.2%), and more held layers by 0.04 eV (3.0%), where the percentages are of those energies' mean size.", "method": "Plane-wave PAW DFT. rev-vdW-DF2 made the structures and vibrations, from starts that learned potentials proposed, and r²SCAN+rVV10, optB88-vdW and RPBE are single points on those structures. optB88-vdW is close kin to rev-vdW-DF2, so their agreement shows little, and RPBE has no dispersion, so it binds large fragments too weakly. A star marks what is adsorbed. Each fragment is alone in its cell on a clean face, where a film that grows is crowded and rough. Energies are electronic, with no zero-point energy unless they say so. The slab is Cu100, with its lowest 50 atoms held, in a cell of 1.41 nm² by 22.5 Å, with a dipole correction. Its k-mesh is 2×2 shifted for structures and 3×3 shifted for energies, which are extrapolated from a Gaussian smearing of 0.2 eV. Each energy had a search for lower electronic states. rev-vdW-DF2's also tested for a magnet, and the other methods have spin only where it found one. Free molecules and solids were relaxed in rev-vdW-DF2 too, in cells and meshes of their own, and each method has one cutoff for them and the slab. Atoms count as bonded within 1.22 times the sum of their covalent radii plus 0.1 Å, and hollows of different stacking aren't told apart. Wavenumbers are with the slab held still, so by the reduced mass the stretch of a bond to one of its atoms is too low, by up to about half where that atom is much the lighter.", "search": "The learned potential PET-MAD relaxed 112 starts, which were made by docking it at random sites. It then tried 96 changes to the lowest. Another learned potential relaxed 144 more starts. DFT relaxed 4 of the proposed structures.", "known_errors": ["Against 9 binding energies of H, O and small molecules on Ru, Rh and Ir, derived from measurements, the mean absolute error was 0.33 eV (29% of the mean size) in rev-vdW-DF2, 0.49 (43%) in r²SCAN+rVV10, 0.33 (29%) in optB88-vdW and 0.29 (25%) in RPBE. In rev-vdW-DF2, all of them were too strong. RPBE's error is mostly that of NH₃ and two alkanes, which it binds too weakly or not at all. In rev-vdW-DF2, 7 differences between them of over 0.2 eV (0.61 on average) were 25% off, and 100% had the right sign. So rev-vdW-DF2 missed our pass mark (0.2 eV and 25%, with differences under 50% off and 85% right in sign). Trends between faces are barely tested. No measured case had a halogen, a precursor or a large ligand, or was on Mo or a compound.", "A random 75 early fragments were searched again, about three times as hard and from another seed. In rev-vdW-DF2 that found a state over 0.1 eV lower (3% of a mean formation energy) in 6 of them, by at most 0.8 eV. The larger ones among them had had about 50 to 65 starts on PET-MAD, where later ones have 112."], "first_starts_that_became_something_else_on_PET-MAD": {"CF3C(O)CHC(O)O* + O*": 20, "cyclo[C(CF3)(O)CH(C(O)2)O]*": 11, "CF3C(O)CH(O)C(O)O*": 3, "cyclo[C(O)CH(C(CF3)(O)2)O]*": 3, "others": 1}, "formation_energy_eV": {"reaction": "4 H2O(g) + 4 CH4(g) + 3 HF(g) → CF3C(O)2CHC(O)O* + 13 H2(g)", "rev-vdW-DF2": 8.54, "r²SCAN+rVV10": 8.51, "optB88-vdW": 8.18, "RPBE": 11.72, "range": "3.54 eV, 38% of their mean size (0.36 eV without RPBE)", "signs": "agree"}, "in_rev-vdW-DF2": {"bonded": "O to 1 Cu (×2); C to 1 Cu (×2); O to 2 Cu (×2)", "bonds_to_the_slab_Å": {"O1–Cu(s)": [2.03], "C2–Cu(s)": [2.31], "O3–Cu(s)": [1.98], "C4–Cu(s)": [2.2], "O7–Cu(s)": [1.96, 2.1], "O8–Cu(s)": [1.98, 2.04]}, "own_bonds_Å": {"O1–C2": 1.33, "C2–O3": 1.28, "C2–C4": 1.47, "C4–C6": 1.55, "C6–O7": 1.41, "C6–O8": 1.42, "C6–C9": 1.56, "C9–F10": 1.35, "C9–F11": 1.35, "C9–F12": 1.35}, "bader_charge_e": -2.11, "bader_charges_e": {"O1": -1.09, "C2": 1.38, "O3": -1.12, "C4": -0.19, "C6": 1.02, "O7": -1.04, "O8": -1.03, "C9": 1.76, "F10": -0.63, "F11": -0.63, "F12": -0.63}, "work_function_eV": {"clean": 5.04, "with_it": 5.75}, "d_band_centre_of_the_bonded_atoms_when_clean_eV": -2.45, "largest_move_of_a_slab_atom_Å": 0.26, "wavenumbers_cm-1": "52 54 58 93 105 142 178 222 239 293 295 310 369 382 428 464 475 527 561 642 672 685 694 752 825 895 937 975 1053 1106 1115 1118 1206 1294 1373 3037", "poses_and_their_eV_above_it_on_the_structures_mesh": [["O to 1 Cu (×2); C to 1 Cu (×2); O to 2 Cu (×2)", 0.0], ["O to 1 Cu (×2); C to 1 Cu (×2); O to 2 Cu (×2)", 0.04], ["O to 1 Cu (×2); C to 1 Cu; O to 2 Cu (×2)", 0.04]], "structure_Å": "O1 0.00 0.00 1.78; C2 1.31 0.12 1.97; O3 2.08 -0.91 1.94; C4 1.81 1.49 2.00; H5 1.14 2.20 2.49; C6 3.29 1.93 2.12; O7 4.18 1.04 1.49; O8 3.37 3.23 1.59; C9 3.73 2.03 3.62; F10 2.94 2.89 4.30; F11 5.01 2.47 3.72; F12 3.66 0.83 4.23; Cu(s) -0.56 -1.06 0.14; Cu(s) 0.76 1.32 0.07; Cu(s) 2.09 -1.23 -0.02; Cu(s) 3.25 1.05 -0.23; Cu(s) 5.81 1.22 0.17; Cu(s) 2.01 3.48 0.09; Cu(s) 4.61 3.48 0.06"}, "run_times": ["a search for a fragment's poses with the learned potential PET-MAD (112 atoms): 1,141 s on 16 vCPUs (AMD EPYC).", "relaxations with a learned potential, and not DFT (112 atoms): 38 s on one shared H100.", "rev-vdW-DF2 relaxation of a slab, 5 runs (100 to 112 atoms): 52 to 640 s each on 16 vCPUs (AMD EPYC, Intel Xeon).", "rev-vdW-DF2 single point on a slab, with a search for lower electronic states, 3 runs (100 to 112 atoms): 53 to 525 s each on 16 vCPUs (AMD EPYC, Intel Xeon).", "r²SCAN+rVV10 single point on a slab, with a search for lower electronic states, 2 runs (100 to 112 atoms): 388 to 491 s each on 16 vCPUs (Intel Xeon).", "optB88-vdW single point on a slab, with a search for lower electronic states, 2 runs (100 to 112 atoms): 138 to 205 s each on 16 vCPUs (AMD EPYC, Intel Xeon).", "RPBE single point on a slab, with a search for lower electronic states, 2 runs (100 to 112 atoms): 48 to 92 s each on 16 vCPUs (AMD EPYC).", "rev-vdW-DF2 force constants of an adsorbate by finite differences in the DFT code, 2 runs (112 atoms): 3,860 to 3,907 s each on 16 vCPUs (Intel Xeon)."]}